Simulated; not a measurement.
{"formula": "LaGdCu2O2Se2", "space_group": "P4mm", "property": "electric field gradients and quadrupole couplings", "method": {"name": "r²SCAN", "program": "dft", "known_error": "In our tests on 74 crystals, none a known magnet or with a U, 83 quadrupole couplings lay typically 10% from the measured ones, but small ones can be far off, and in four salts with nearly degenerate d orbitals Fe's Mössbauer splittings were mostly 1.6 to 3 times too large."}, "notes": ["The gradients are for atoms at rest. Vzz is the tensor's principal value of largest size. A coupling is the size of eQVzz/h, for the isotope's tabulated quadrupole moment Q (Stone, IAEA, INDC(NDS)-0833, 2021). A site's number counts its element's sites in the structure's order.", "Spin–orbit coupling is left out, which can move the gradients at and beside Gd. In our tests it moved some heavy elements' by next to nothing, and Bi's in Bi₂Se₃ by over half.", "The gradient at Gd is less sure than the known error says: in our tests on three metals, Gd's was 0.4 to 1.6 times the measured one.", "The gradients are those of the magnetic state, whose order, uneven filling of the orbitals or slight distortion can give a site a gradient or an asymmetry that the structure's symmetry forbids. Where it makes a site's atoms differ, the largest is given. An NQR line leaves out the hyperfine field of that order, which would split it.", "The remaining notes are on the crystal's structure and ground state.", "r²SCAN binds monovalent Cu in oxides too weakly against divalent Cu and the metal, by about 0.1 eV for each Cu atom in our test against measurement. So it makes Cu₂O unstable against CuO and Cu, though the real one is stable.", "The gap in r²SCAN is typically 20 to 30% too narrow, by our tests.", "r²SCAN can choose the wrong magnetic order, or give one to a crystal that really has none."], "structure": {"cell": {"a": 3.984, "c": 8.78}, "sites": [["La", "1a", 0, 0, 0], ["Gd", "1b", 0.5, 0.5, 0.2726], ["Cu", "2c", 0.5, 0, 0.6335], ["O", "2c", 0.5, 0, 0.1459], ["Se", "1a", 0, 0, 0.4628], ["Se", "1b", 0.5, 0.5, 0.8076]], "relaxed_in": "r²SCAN", "starting_structure": "a calculated one from the Open Quantum Materials Database"}, "values": {"sites": {"La": {"Vzz_1e21_V_per_m2": 5.21, "asymmetry": 0.0, "isotope": "139La", "quadrupole_coupling_size_MHz": 26.0, "highest_NQR_line_MHz": 5.56}, "Gd": {"Vzz_1e21_V_per_m2": 16.6, "asymmetry": 0.0, "isotope": "155Gd", "quadrupole_coupling_size_MHz": 509, "highest_NQR_line_MHz": 255}, "Cu": {"Vzz_1e21_V_per_m2": 0.59, "asymmetry": 0.46, "Vzz_axis": "at right angles to c", "isotope": "63Cu", "quadrupole_coupling_size_MHz": 3.14, "highest_NQR_line_MHz": 1.62}, "O": {"Vzz_1e21_V_per_m2": -1.19, "asymmetry": 0.09, "isotope": "17O", "quadrupole_coupling_size_MHz": 0.738, "highest_NQR_line_MHz": 0.221}, "Se1": {"Vzz_1e21_V_per_m2": -1.15, "asymmetry": 0.0}, "Se2": {"Vzz_1e21_V_per_m2": 2.1, "asymmetry": 0.0}}}, "ground_state": {"method": "r²SCAN", "program": "dft", "energy_above_hull_meV_per_atom": 7, "magnetic_order": "antiferromagnetic"}, "notes_on_the_results": {"notes": ["By Löwdin's projections, Cu's d orbitals hold 9.84 electrons, and dxy + dx²−y² − (dxz + dyz)/2 − dz² is 0.00, with z along the axis of Vzz. These counts move charge from anions to cations, so they compare only between sites with like neighbours, and to about 0.03 electron. A positive imbalance makes Vzz more positive, but uneven p orbitals, which aren't counted, often outweigh it."]}, "run_times": {"this_property": ["r²SCAN single point with electric field gradients (16 atoms, 150 k-points, spin-polarised): 5.7 min on 4 vCPUs (Intel Xeon).", "r²SCAN single point (16 atoms, 150 k-points, spin-polarised): 7.0 min on 4 vCPUs (Intel Xeon).", "Together these used 51 vCPU-minutes."]}}